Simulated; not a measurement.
{"formula": "Ti2VPd", "space_group": "P4/mmm", "property": "electric field gradients and quadrupole couplings", "method": {"name": "r²SCAN", "program": "our DFT code", "known_error": "In our tests on 74 crystals, none a known magnet or with a U, 83 quadrupole couplings lay typically 10% from the measured ones, but small ones can be far off, and in four salts with nearly degenerate d orbitals Fe's Mössbauer splittings were mostly 1.6 to 3 times too large."}, "notes": ["The gradients are for atoms at rest. Vzz is the tensor's principal value of largest size. A coupling is the size of eQVzz/h, for the isotope's tabulated quadrupole moment Q (Stone, IAEA, INDC(NDS)-0833, 2021).", "The gradient at Pd is what is left of large parts that cancel. In our repeats of gradients over 0.3 × 10²¹ V/m² that passed our other checks, our DFT code's and VASP's sizes differed by over a quarter at 3 of 36 sites of Pd and 12 of 55 of Pt.", "The gradients are those of the magnetic state, whose order, uneven filling of the orbitals or slight distortion can give a site a gradient or an asymmetry that the structure's symmetry forbids. Where it makes a site's atoms differ, the largest is given. An NQR line leaves out the hyperfine field of that order, which would split it.", "The remaining notes are on the crystal's structure and ground state.", "A non-collinear magnetic order, of which none was calculated, may be lower.", "r²SCAN can give a metal moments that are too large, or that the real one lacks, and can choose the wrong order."], "caution": "Some of these results are doubtful; see the notes after them.", "structure": {"cell": {"a": 3.129, "c": 6.278}, "sites": [["Ti", "2g", 0, 0, 0.2406], ["V", "1c", 0.5, 0.5, 0], ["Pd", "1d", 0.5, 0.5, 0.5]], "relaxed_in": "r²SCAN", "starting_structure": "a calculated one from the Open Quantum Materials Database"}, "values": {"sites": {"Ti": {"Vzz_1e21_V_per_m2": 0.69, "asymmetry": 0.59, "isotope": "49Ti", "quadrupole_coupling_size_MHz": 4.15, "highest_NQR_line_MHz": 0.856}, "V": {"Vzz_1e21_V_per_m2": 4.58, "asymmetry": 0.04, "Vzz_axis": "along c", "isotope": "51V", "quadrupole_coupling_size_MHz": 5.75, "highest_NQR_line_MHz": 1.23}, "Pd": {"Vzz_1e21_V_per_m2": -9.66, "asymmetry": 0.08, "isotope": "105Pd", "quadrupole_coupling_size_MHz": 154, "highest_NQR_line_MHz": 46.2}}}, "ground_state": {"method": "r²SCAN", "program": "our DFT code", "energy_above_hull_meV_per_atom": 0, "magnetic_order": "antiferromagnetic"}, "notes_on_the_results": {"notes": ["By Löwdin's projections, V's d orbitals hold 4.02 electrons, and dxy + dx²−y² − (dxz + dyz)/2 − dz² is +0.02, with z along the axis of Vzz. These counts move charge from anions to cations, so they compare only between sites with like neighbours, and to about 0.03 electron. A positive imbalance makes Vzz more positive, but uneven p orbitals, which aren't counted, often outweigh it.", "At Ti and Pd, a coarser mesh of k-points may change the gradient by up to a quarter, or by 0.04 × 10²¹ V/m² where it is small.", "The remaining notes are on the crystal's structure and ground state.", "In its magnetic order, a distortion strains the crystal by up to 0.2% and shifts atoms by up to 0.04 Å, which is averaged out in the structure that is given."]}, "run_times": {"this_property": ["Our DFT code, r²SCAN single point with electric field gradients, 2 runs (16 atoms, spin-polarised): 94 s (360 k-points) and 3.3 min (700 k-points) on 16 vCPUs (AMD EPYC).", "Our DFT code, r²SCAN single point (16 atoms, 864 k-points, spin-polarised): 4.3 min on 16 vCPUs (AMD EPYC).", "Together these used 2.4 vCPU-hours."]}}